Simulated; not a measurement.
{"formula": "TiNb3Te6", "space_group": "P6_322", "property": "band gap", "method": {"name": "HSE06, without phonons or spin–orbit coupling", "program": "dft", "known_error": "In our tests HSE06 left no gap in two magnets that are measured to have one of about 1 eV or more."}, "notes": ["The calculation keeps the crystal's symmetry, so it could miss a gap that needs orbitals or charges to order, or atoms to pair.", "The remaining notes are on the crystal's structure and ground state.", "r²SCAN+rVV10 can give a metal moments that are too large, or that the real one lacks, and can choose the wrong order."], "caution": "The crystal's structure or ground state is in some doubt; see the notes after the results.", "structure": {"cell": {"a": 6.471, "c": 13.874}, "sites": [["Ti", "2c", "1/3", "2/3", 0.25], ["Nb", "2a", 0, 0, 0], ["Nb", "4f", "1/3", "2/3", 0.0017], ["Te", "12i", 0.0073, 0.3343, 0.8712]], "relaxed_in": "r²SCAN+rVV10", "starting_structure": "a guess, made by putting other elements into another crystal's structure, and relaxing or resizing it with learned potentials"}, "values": {"band_gap_eV": 0.0}, "ground_state": {"method": "r²SCAN+rVV10", "program": "dft", "energy_above_hull_meV_per_atom": 4, "band_gap_eV": 0.0, "band_gap_with_spin_orbit_eV": 0.0, "magnetic_order": "ferromagnetic", "kind_of_order_is_decided_in_this_method": false}, "notes_on_the_results": {"notes": ["The valence and conduction bands overlap, by at least 0.04 eV.", "It isn't counted as a half-metal in HSE06: the minority spin has a gap of 0.35 eV, but the Fermi level lies at or beyond its lower edge.", "The remaining notes are on the crystal's structure and ground state.", "The magnetic order is undecided, since the lowest states are too close to rank with confidence.", "A distortion to a lower symmetry shifts atoms by up to 0.01 Å, which is averaged out in the structure that is given."]}, "run_times": {"this_property": ["HSE06 single point with band energies, 2 runs (20 atoms, 30 k-points, bands at 9 k-points, spin-polarised): 2.4 to 3.7 min each on 32 vCPUs.", "PBEsol+U single point, 3 runs (20 atoms, 12 k-points, spin-polarised): 20 to 52 s each on 4 vCPUs (Intel Xeon), summing to 1.9 min.", "PBEsol+U search for the lowest filling of the orbitals (20 atoms, 12 k-points, spin-polarised, light settings): 17 min on 4 vCPUs (Intel Xeon).", "PBEsol+U single point (20 atoms, 12 k-points, spin-polarised): 2.3 min on 4 vCPUs (Intel Xeon).", "Together these used 4.7 vCPU-hours."]}}